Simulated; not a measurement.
{"formula": "RhAgZn2", "space_group": "P4/mmm", "property": "relaxed structure and formation energy", "method": {"name": "r²SCAN", "program": "dft", "known_error": "On alloys and other crystals with few anions or none in our tests, it missed measured formation enthalpies by 0.05 eV per atom and volumes by 1.5% on average. Its competing phases and elements may have used any of our builds. Put on one zero, their energies agreed within 0.13 meV per atom in nine of ten, but about one magnetic run in fifty ended in another state."}, "notes": ["A learned potential took the relaxation's first steps, and DFT finished it. No distortion of lower symmetry was looked for, except any that an order of spins or orbitals brings, so the crystal may be unstable against one.", "The hull is built from a list of measured and predicted phases of these elements, in the same method. Most of those were relaxed by a learned potential and then loosely by DFT, which in a few left the potential's cell as it was.", "In our tests the cohesive energies of 22 transition metals missed by 0.4 eV per atom on average, and a compound carries its elements' errors in proportion.", "The states at the Fermi level are averaged over about 0.1 eV.", "The formation energy is relative to fcc Rh, fcc Ag and hcp Zn."], "values": {"formation_energy_eV_per_atom": -0.285, "energy_above_hull_meV_per_atom": 36, "cohesive_energy_eV_per_atom": 3.1, "band_gap_eV": 0.0, "states_at_fermi_level_per_eV_per_atom": 0.25, "unenhanced_sommerfeld_coefficient_mJ_per_K2_per_mol_of_atoms": 0.6, "density_g_per_cm3": 9.85, "volume_Å3_per_atom": 14.39, "magnetic_order": "none", "dimensions_of_bonding": 3, "is_polar": false, "nearest_neighbours_Å": {"Rh–Zn": 2.57, "Ag–Zn": 2.75}, "neighbours": {"Rh": "8 Zn at 2.57 Å, 4 Rh at 3.01 Å and 2 Ag at 3.17 Å", "Ag": "8 Zn at 2.75 Å, 4 Ag at 3.01 Å and 2 Rh at 3.17 Å", "Zn": "4 Rh at 2.57 Å, 4 Ag at 2.75 Å and 5 Zn (1 at 2.88 and 4 at 3.01 Å)"}, "lowest_mixture_of_other_formulas": [{"formula": "RhZn2", "space_group": "Cmcm", "share_of_atoms": 0.75, "formation_energy_eV_per_atom": -0.428, "structure_is_from": "Alexandria"}, {"formula": "Ag", "share_of_atoms": 0.25}], "energy_above_that_mixture_meV_per_atom": 36}, "structure": {"cell": {"a": 3.014, "c": 6.335}, "sites": [["Rh", "1a", 0, 0, 0], ["Ag", "1b", 0, 0, 0.5], ["Zn", "2h", 0.5, 0.5, 0.227]], "relaxed_in": "r²SCAN", "before_relaxation": {"source": "a calculated one from the Alexandria database", "space_group": "P4/mmm", "cell": {"a": 3.069, "c": 6.348}, "sites": [["Rh", "1a", 0, 0, 0], ["Ag", "1b", 0, 0, 0.5], ["Zn", "2h", 0.5, 0.5, 0.2273]]}}, "notes_on_the_results": {"notes": ["Another structure of this formula, one built by analogy with a form of RhAuZn₂, in space group Fm-3m, lies 28 meV per atom above the crystal.", "No lower state came from starting with parallel spins."]}, "run_times": {"relaxation_and_ground_state": ["The learned potential PET-MAD, first guess at the structure, which DFT may not use (4 atoms): 12 s on 4 vCPUs (AMD EPYC).", "r²SCAN single point, 4 runs (4 atoms): from 4 s (512 k-points, light settings) to 9 s (512 k-points, spin-polarised, light settings) on 4 vCPUs (AMD EPYC), summing to 28 s.", "r²SCAN relaxation (4 atoms, 648 k-points, 7 steps): 12 s on 4 vCPUs (AMD EPYC).", "r²SCAN relaxation (4 atoms, 3,584 k-points, 7 steps): 13 s on 16 vCPUs (AMD EPYC).", "r²SCAN single point with band energies (4 atoms, 726 k-points, bands at 325 k-points): 11 s on 4 vCPUs (AMD EPYC).", "Together these used 7.7 vCPU-minutes."]}}